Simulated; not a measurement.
{"formula": "Li3TbBi2S6", "space_group": "C2/m", "property": "band gap", "method": {"name": "HSE06, without phonons or spin–orbit coupling, but for the values that name the coupling", "program": "Our DFT code (and our DFT code for the ground state's spin–orbit coupling)", "known_error": "In our tests on 56 compounds of Tl, Pb or Bi, HSE06 without spin–orbit coupling missed the measured gap by 0.5 eV on average, and was usually too wide."}, "notes": ["HSE06's band edges were sought on its k-mesh, at points where the ground state's bands lie at or near their edges, and where its own levels pointed to a narrower gap. So a place that symmetry doesn't fix is usually taken from those bands, and is only rough.", "Real 4f levels can lie within the gap, and absorb light below it.", "In our tests on 16 gaps under 4 eV, HSE06 with the coupling was 0.2 eV narrower than measured on average, and it can be 1 eV narrower in an ionic crystal.", "Coordinates of k are in the reciprocal axes of the conventional cell.", "The remaining notes are on the crystal's structure and ground state.", "Tb is calculated as trivalent, with its 4f electrons held in the core, so their moment and levels are left out. Its PAW file is pslibrary's, regenerated with an added f projector that was set by agreement with VASP."], "values": {"band_gap_eV": 2.63, "gap_type": "indirect", "valence_top_at": "zone-boundary point k = (0, 1, 0)", "conduction_bottom_at": "near k = (0, 0, 0.1)", "least_direct_gap_eV": 2.9, "least_direct_gap_at": "zone-boundary point k = (0, 1, 0)", "band_gap_with_spin_orbit_eV": 1.98, "least_direct_gap_with_spin_orbit_eV": 2.34}, "structure": {"cell": {"a": 6.857, "b": 11.887, "c": 6.66, "beta": 110.02}, "sites": [["Li", "2a", 0, 0, 0], ["Li", "4g", 0, 0.3238, 0], ["Tb", "2d", 0, 0.5, 0.5], ["Bi", "4h", 0, 0.1656, 0.5], ["S", "4i", 0.2572, 0, 0.7562], ["S", "8j", 0.2495, 0.3365, 0.7576]], "relaxed_in": "r²SCAN", "starting_structure": "a calculated one from the Alexandria database"}, "ground_state": {"method": "r²SCAN", "program": "Our DFT code, and our DFT code for spin–orbit coupling", "energy_above_hull_meV_per_atom": 1, "band_gap_eV": 2.34, "band_gap_with_spin_orbit_eV": 1.69, "magnetic_order_without_4f_moments": "none"}, "notes_on_the_results": {"notes": ["The gap with spin–orbit coupling is HSE06's, less the 0.65 eV that the coupling takes from the gap in r²SCAN on this structure. That is only an estimate. The least direct gap with it is estimated in the same way. HSE06 itself wasn't run with the coupling, which the build that ran it can't add with 4f electrons in the core.", "The remaining notes are on the crystal's structure and ground state.", "The earlier builds can't add it with PAW files that hold 4f electrons in the core. The two runs' gaps are 1.69 eV with the coupling and 2.34 eV without it, and the gap that is given adds that change to the ground state's own."]}, "run_times": {"this_property": ["Our DFT code, HSE06 single point with band energies (12 atoms, 36 k-points, bands at 5 k-points): 51 s on 16 vCPUs (AMD EPYC)."]}}